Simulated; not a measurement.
{"formula": "C6H9ClN4O5", "space_group": "P-1", "property": "refractive index and optical absorption", "method": {"name": "r²SCAN+rVV10 by independent particles, moved to HSE06's gap, without excitons, local fields, phonons or spin–orbit coupling", "program": "dft", "known_error": "In our tests on three crystals of molecules or rare-gas atoms the refractive index was 6 to 9% too high, partly because their relaxed cells are denser than the measured ones."}, "notes": ["Local fields, which are strong in a molecule or a molecular ion, would lower the index most along its bonds, and can halve the birefringence, though they hardly changed a carbonate's.", "The onsets rest on HSE06's gap, which is too narrow in such crystals, and leave out excitons, which lower a real edge and so take back much of that error, or reverse it. In our two tests, that gap lay 0.3 and 0.4 eV above the measured edge of absorption.", "Coordinates of k are in the reciprocal axes of the conventional cell.", "The remaining notes are on the crystal's structure and ground state.", "In a crystal of molecules, the gap in r²SCAN+rVV10 was typically 35 to 45% narrower than by G₀W₀ in our tests."], "caution": "The crystal's structure or ground state is in some doubt; see the notes after the results.", "values": {"refractive_index_at_long_wavelengths": 1.71, "electronic_permittivity": 2.93, "refractive_index_at_589_nm": 1.74, "refractive_index_at_589_nm_by_polarisation": {"at 33° from b": 1.54, "at 37° from c": 1.79, "at 50° from a": 1.88}, "birefringence_at_long_wavelengths": 0.304, "birefringence_at_589_nm": 0.334, "abbe_number": 32, "onset_of_direct_absorption_at_1_per_μm_eV": 4.46, "onset_above_band_gap_eV": 0.04, "onset_of_direct_absorption_at_10_per_μm_eV": 5.23, "direct_absorption_at_589_nm_per_μm": 0, "efficiency_of_an_ideal_solar_cell_0.5_μm_thick_by_direct_absorption_percent": 0.0}, "structure": {"cell": {"a": 7.946, "b": 7.418, "c": 9.053, "alpha": 76.61, "beta": 73.7, "gamma": 67.2}, "sites": [["C", "2i", -0.0232, 0.2517, 0.0207], ["C", "2i", 0.0774, 0.2492, 0.868], ["C", "2i", 0.0946, 0.0941, 0.106], ["C", "2i", 0.2066, 0.6099, 0.9247], ["C", "2i", 0.3001, 0.4339, 0.0098], ["C", "2i", 0.3267, 0.616, 0.7792], ["H", "2i", 0.044, 0.3416, 0.7617], ["H", "2i", 0.0702, 0.041, 0.2288], ["H", "2i", 0.1174, 0.6815, 0.4727], ["H", "2i", 0.2591, 0.3679, 0.1268], ["H", "2i", 0.316, 0.7251, 0.6772], ["H", "2i", 0.2099, 0.8393, 0.4506], ["H", "2i", 0.3465, 0.056, 0.7774], ["H", "2i", 0.4028, 0.5999, 0.3075], ["H", "2i", 0.4296, 0.7931, 0.0544], ["O", "2i", 0.1065, 0.3449, 0.3896], ["O", "2i", 0.2125, 0.0347, 0.5431], ["O", "2i", 0.2122, 0.7322, 0.4044], ["O", "2i", 0.3539, 0.2715, 0.5163], ["O", "2i", 0.401, 0.1126, 0.3009], ["N", "2i", 0.2403, 0.1, 0.8693], ["N", "2i", 0.2548, 1.0033, 1.0132], ["N", "2i", 0.4627, 0.3433, 0.9198], ["N", "2i", 0.479, 0.4535, 0.7802], ["Cl", "2i", 0.2703, 0.1911, 0.4377]], "relaxed_in": "r²SCAN+rVV10", "starting_structure": "a measured one from the Crystallography Open Database"}, "ground_state": {"method": "r²SCAN+rVV10", "program": "dft", "energy_above_hull_meV_per_atom": 537, "magnetic_order": "none"}, "notes_on_the_results": {"notes": ["Every transition is moved up by 0.82 eV, which makes the least direct gap 4.43 eV, as in HSE06. That is also its band gap, to within 0.02 eV.", "The transition across r²SCAN+rVV10's least direct gap, at the zone-boundary point k = (0, 0.5, 0), is weak: its Kane energy 2|p|²/m is 0.14 eV, as a mean over polarisations. The first transition at that point whose mean Kane energy is 1 eV or more lies 0.87 eV higher.", "Some polarisation reaches 1 per μm at 4.43 eV, and at 5.24 eV all of them do, a spread of 0.81 eV. The first polarisation lies at 50° from b and the last at 25° from b, 72° apart. In between, the strongest absorption falls back to 0.09 per μm, at 5.07 eV.", "Up to 11 eV, the mean ε₂, smoothed by 0.1 eV, has 6 peaks, of which the lowest in energy and the most prominent are 0.50 at 4.8 eV, 2.4 at 5.4 eV, 2.6 at 6.8 eV and 2.8 at 9.5 eV.", "The remaining notes are on the crystal's structure and ground state.", "The crystal's relaxation moved far from the starting structure.", "Its volume ends 7% smaller and its cell's c ends 8% shorter than in the measured structure from which it began. The calculation leaves out thermal and zero-point expansion."]}, "run_times": {"this_property": ["HSE06 single point with band energies (50 atoms, 12 k-points, bands at 6 k-points): 21 s on 16 vCPUs (AMD EPYC).", "r²SCAN+rVV10 single point with independent-particle optics (50 atoms, 48 k-points, 207 bands, k·p interpolation between the k-points): 40 s on 16 vCPUs (AMD EPYC).", "r²SCAN+rVV10 single point with independent-particle optics (50 atoms, 48 k-points, 1 k-point for the optics, 74 empty bands): 31 s on 16 vCPUs (AMD EPYC).", "Together these used 25 vCPU-minutes."]}}